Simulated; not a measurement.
{"step": "AlH(N(CH3)3)* → Al(N(CH3)3)* + H*", "face": "Ni₂Al₃(10-11)", "about": "Part of a network of reactions for the thermal atomic layer deposition of Ni2Al3 on itself. The slab was cut from the crystal at rev-vdW-DF2's lattice (a = 4.023, c = 4.895 Å), and is 8.5 Å thick, with its lowest 56% of atoms held and Al outermost. In rev-vdW-DF2 it had the lowest surface energy of 27 endings of 9 low-index faces that aren't polar, each in its smallest cell, at chemical potentials midway between those of the film's equilibria with its two neighbouring solids. In rev-vdW-DF2's tests of this slab with Cl, CO and an adatom, a finer k-mesh than the energies' moved an energy of adsorption by up to 0.01 eV (0.9%), a wider cell (where the site was the same) by 0.01 eV (0.9%), and more held layers by 0.04 eV (2.9%), where the percentages are of those energies' mean size.", "method": "Plane-wave PAW DFT in our DFT code. rev-vdW-DF2 made the structures and vibrations, from starts that learned potentials proposed, and r²SCAN+rVV10, optB88-vdW and RPBE are single points on those structures. optB88-vdW is close kin to rev-vdW-DF2, so their agreement shows little, and RPBE has no dispersion, so it binds large fragments too weakly. A star marks what is adsorbed. Each fragment is alone in its cell on a clean face, where a film that grows is crowded and rough. Energies are electronic, with no zero-point energy unless they say so. The slab is Al60Ni30, with its lowest 50 atoms held, in a cell of 1.21 nm² by 27.5 Å, with a dipole correction. Its k-mesh is 2×2 shifted for structures and 3×3 for energies, which are extrapolated from a Gaussian smearing of 0.2 eV. Each energy had a search for lower electronic states. rev-vdW-DF2's also tested for a magnet, and the other methods have spin only where it found one. Wavenumbers are with the slab held still, so by the reduced mass the stretch of a bond to one of its atoms is too low, by up to about half where that atom is much the lighter. Reactants and products are each at their lowest found, and apart, from runs that aren't among those timed here. Atoms count as bonded within 1.22 times the sum of their covalent radii plus 0.1 Å, and hollows of different stacking aren't told apart.", "search": "The learned potential PET-MAD began 18 scans and 40 guesses with the bonds half made, and refined the lowest, which it also tried at 24 other places. Another learned potential climbed from 32 copies of the lowest tops. DFT tried 3 of the lowest paths, and a lower one may exist. Moves between sites and conformers are taken to be faster than the step. One calculator jumped between all these structures, which is the likely cause of any warning on its trajectory's energy.", "known_errors": ["Against 15 barriers of small molecules on Ru, Rh, Ir and NiAl, derived from measurements (three are those of functionals that match molecular beams, one of them RPBE), the mean absolute error was 0.41 eV (46% of the mean size) in rev-vdW-DF2, 0.50 (55%) in r²SCAN+rVV10, 0.35 (39%) in optB88-vdW and 0.16 (18%) in RPBE. On average rev-vdW-DF2 put the 7 from the gas 0.56 eV (77%) too low, the 5 splittings on the surface 0.29 eV (31%) too low and the 3 recombinations 0.28 eV (22%) too high. In rev-vdW-DF2, 29 differences between them of over 0.2 eV (0.87 on average) were 58% off, and 86% had the right sign. So rev-vdW-DF2 missed our pass mark (0.2 eV and 25%, with differences under 50% off and 85% right in sign). RPBE met it. Trends between faces are barely tested. No measured case had a halogen, a precursor or a large ligand, or was on Mo or a silicide.", "In all 26 whole reactions that were checked against tabulated enthalpies (of metal halides, carbonyls and RuO₄), all four methods put the way from the gaseous precursor to the film too far uphill, by a mean 1.6 to 1.9 eV a molecule (47% to 57% of the mean size). Their spread doesn't show this error, and how it's shared among the steps is unknown.", "A random 162 steps were searched again on PET-MAD alone, about three times as hard and from another seed. In rev-vdW-DF2 its top was over 0.1 eV lower (about 14% of a typical barrier) in 24, and that much higher in 11. Only 10 of the lower ones were converged saddles that lead to the products, and those were at most 0.5 eV lower.", "As a test of the program alone, VASP made r²SCAN+rVV10 single points on the same structures for 1099 steps of smaller fragments without spin. Its barriers differed from our DFT code's by a mean 0.004 eV (0.6% of their mean size), and by at most 0.03."], "outcome": "The top is a saddle that was converged on DFT's forces, with a negative curvature along its mode. DFT relaxations from its two sides gave the structures before and after it. Those could stop at 0.05 eV/Å, so either may be a shelf and no true minimum.", "top_above_the_reactants_eV": {"rev-vdW-DF2": 0.29, "r²SCAN+rVV10": 0.33, "optB88-vdW": 0.26, "RPBE": 0.35, "range": "0.09 eV, 29% of their mean size (0.07 eV without RPBE)"}, "reaction_energy_eV": {"rev-vdW-DF2": -0.28, "r²SCAN+rVV10": -0.28, "optB88-vdW": -0.31, "RPBE": -0.38, "range": "0.10 eV, 32% of their mean size (0.03 eV without RPBE)", "signs": "agree"}, "rates": {"about": "By transition-state theory, at kT/h over the highest in free energy of the top and the two sides, with no tunnelling, diffusion or count of equivalent paths. Where two fragments meet, a constant is per site, and is to be multiplied by both coverages. The adsorbate's atoms vibrate harmonically on a rigid slab, with imaginary modes and those under 50 cm⁻¹ raised to that, which understates the entropy of what is loosely bound.", "°C": [200, 300, 400], "forward": {"rev-vdW-DF2_zero_point_change_to_the_top_eV": -0.05, "rev-vdW-DF2_prefactor_over_the_top_at_300_°C_per_s": "4.3e+12", "log10_rate_constant_per_s": {"rev-vdW-DF2": [10.0, 10.5, 10.9], "r²SCAN+rVV10": [9.6, 10.2, 10.6], "optB88-vdW": [10.3, 10.8, 11.1], "RPBE": [9.3, 9.9, 10.4], "range": [1.0, 0.9, 0.7], "range_without_RPBE": [0.7, 0.6, 0.5]}}, "backward": {"rev-vdW-DF2_zero_point_change_to_the_top_eV": -0.02, "rev-vdW-DF2_prefactor_over_the_top_at_300_°C_per_s": "3.3e+12", "log10_rate_constant_per_s": {"rev-vdW-DF2": [6.6, 7.7, 8.4], "r²SCAN+rVV10": [6.2, 7.4, 8.1], "optB88-vdW": [6.7, 7.7, 8.5], "RPBE": [4.9, 6.3, 7.2], "range": [1.8, 1.4, 1.3], "range_without_RPBE": [0.5, 0.3, 0.4]}}}, "in_rev-vdW-DF2": {"apart": {"AlH(N(CH3)3)*": "Al to 4 Al; H to 1 Al", "Al(N(CH3)3)*": "Al to 4 Al", "H*": "H to 1 Al"}, "along_the_path": {"before": {"eV_against_the_top_on_the_structures_mesh": -0.18, "parting_Al1–H15_Å": 1.84, "bonded": "Al to 4 Al; H to 1 Al"}, "top": {"eV_against_the_top_on_the_structures_mesh": 0.0, "parting_Al1–H15_Å": 3.05, "bonded": "Al to 4 Al; H to 1 Al"}, "after": {"eV_against_the_top_on_the_structures_mesh": -0.31, "parting_Al1–H15_Å": 4.33, "bonded": "Al to 4 Al; H to 1 Al"}}, "at_the_top": {"bonds_to_the_slab_Å": {"Al1–Al(s)": [2.5, 2.59, 2.59, 2.66], "H15–Al(s)": [1.7]}, "own_bonds_Å": {"Al1–N6": 2.05, "C2–N6": 1.49, "N6–C7": 1.48, "N6–C11": 1.49}, "bader_charge_e": "not given, as its basins were doubtful", "work_function_eV": {"clean": 3.87, "with_it": 2.64}, "largest_move_of_a_slab_atom_Å": 0.42, "wavenumbers_cm-1": "255i 43 56 61 131 161 166 244 250 265 293 296 374 407 411 510 565 797 973 981 1037 1081 1083 1213 1227 1229 1386 1387 1408 1419 1429 1431 1434 1447 1452 1463 2918 2920 2926 3005 3007 3012 3034 3036 3045", "structure_Å": "Al1 0.00 0.00 1.74; C2 1.77 0.66 3.94; H3 1.96 0.87 5.01; H4 2.35 -0.22 3.63; H5 2.07 1.52 3.33; N6 0.32 0.39 3.73; C7 -0.10 -0.78 4.54; H8 -1.16 -0.97 4.37; H9 0.08 -0.58 5.61; H10 0.48 -1.66 4.22; C11 -0.47 1.59 4.12; H12 -1.53 1.40 3.93; H13 -0.31 1.81 5.19; H14 -0.14 2.44 3.51; H15 1.07 2.86 1.63; Al(s) 1.77 -0.91 0.08; Al(s) -1.59 1.11 0.02; Al(s) 1.10 1.90 0.23; Al(s) -0.97 -1.69 0.17"}}, "run_times": ["a search for a fragment's poses with the learned potential PET-MAD (105 atoms): 661 s on 16 vCPUs (AMD EPYC).", "a search for a step's saddles with the learned potential PET-MAD (105 atoms): 1,064 s on 16 vCPUs (Intel Xeon).", "rev-vdW-DF2 search for a saddle and its ends in our DFT code, with the learned potential PET-MAD choosing the steps, 2 runs (105 atoms): 717 to 1,260 s each on 16 vCPUs (Intel Xeon).", "rev-vdW-DF2 relaxation of a slab in our DFT code (90 atoms): 31 s on 16 vCPUs (AMD EPYC).", "rev-vdW-DF2 single point on a slab in our DFT code, with a search for lower electronic states, 3 runs (90 to 105 atoms): 22 to 587 s each on 16 vCPUs (AMD EPYC, Intel Xeon).", "r²SCAN+rVV10 single point on a slab in our DFT code, with a search for lower electronic states, 2 runs (90 to 105 atoms): 166 to 209 s each on 16 vCPUs (AMD EPYC, Intel Xeon).", "optB88-vdW single point on a slab in our DFT code, with a search for lower electronic states, 2 runs (90 to 105 atoms): 123 to 152 s each on 16 vCPUs (Intel Xeon).", "RPBE single point on a slab in our DFT code, with a search for lower electronic states, 2 runs (90 to 105 atoms): 122 to 205 s each on 16 vCPUs (Intel Xeon).", "searches for saddles and their ends with a learned potential, and not DFT (105 atoms): 14 s on one shared H100.", "rev-vdW-DF2 force constants of an adsorbate by finite differences in our DFT code, 3 runs (105 atoms): 902 to 1,593 s each on 16 vCPUs (Intel Xeon)."]}